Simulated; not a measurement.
{"formula": "Ca4Zn3Ga", "space_group": "R-3m", "property": "electric field gradients and quadrupole couplings", "method": {"name": "r²SCAN", "program": "dft", "known_error": "In our tests on 74 crystals, 83 quadrupole couplings of various elements lay typically 10% from the measured ones, and within 25% four times in five, though small ones can be far off."}, "caution": "Some of these results are doubtful; see the notes after them.", "structure": {"cell": {"a": 5.16, "c": 25.363}, "sites": [["Ca", "6c", 0, 0, 0.1255], ["Ca", "6c", 0, 0, 0.3755], ["Zn", "3a", 0, 0, 0], ["Zn", "6c", 0, 0, 0.2508], ["Ga", "3b", 0, 0, 0.5]], "relaxed_in": "r²SCAN", "starting_structure": "a calculated one from the Alexandria database"}, "values": {"sites": null}, "ground_state": {"method": "r²SCAN", "program": "dft", "energy_above_hull_meV_per_atom": 39, "magnetic_order": "none"}, "notes_on_the_results": {"notes": ["The gradients are for atoms at rest. Vzz is the tensor's principal value of largest size, in 10²¹ V/m², and η its asymmetry. C_Q is the size of eQVzz/h, for ⁶⁹Ga, which has spin 3/2 and Q = +171 mb (Stone, IAEA, INDC(NDS)-0833, 2021). A site's number counts its element's sites in the structure's order. None is given as a value, since a gradient at Ga didn't settle.", "The gradient at Ga didn't settle, since its Vzz of about +0.20 changes by 0.06 on a coarser mesh of k-points.", "Vzz at other sites: Ca1 +0.30, Ca2 −0.39, Zn1 −0.63, Zn2 −0.16.", "At another element's site that isn't called unsure, a coarser mesh of k-points may change the gradient by up to a quarter, or by 0.04 × 10²¹ V/m² where it is small."]}, "run_times": {"this_property": ["r²SCAN single point with electric field gradients, 2 runs (8 atoms): 10 s (1,323 k-points) and 14 s (2,048 k-points) on 16 vCPUs (AMD EPYC)."]}}